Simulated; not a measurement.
{"formula": "Pr4N2Te3", "space_group": "Pnma", "property": "electric field gradients and quadrupole couplings", "method": {"name": "r²SCAN+rVV10", "program": "our DFT code", "known_error": "In our tests on 74 crystals, 83 quadrupole couplings of various elements lay typically 10% from the measured ones, and within 25% four times in five, though small ones can be far off."}, "notes": ["The gradients are for atoms at rest. Vzz is the tensor's principal value of largest size. A coupling is the size of eQVzz/h, for the isotope's tabulated quadrupole moment Q (Stone, IAEA, INDC(NDS)-0833, 2021). A site's number counts its element's sites in the structure's order.", "Spin–orbit coupling is left out, which can move the gradients at and beside Te. In our tests it moved some heavy elements' by next to nothing, and Bi's in Bi₂Se₃ by over half.", "Any hyperfine field from the 4f moments of Pr is left out.", "The remaining notes are on the crystal's structure and ground state.", "Pr is calculated as trivalent, with its 4f electrons held in the core, so their moment and levels are left out. Its PAW file is pslibrary's, regenerated with an added f projector that was set by agreement with VASP.", "Without spin–orbit coupling, a narrow gap in r²SCAN+rVV10 of a compound of Sb, Te, Hg or Tl can be too wide as well as too narrow.", "The ground state's values with spin–orbit coupling are our DFT code's without it, plus the changes that VASP finds in r²SCAN, since our DFT code can't add it with our PAW files that hold 4f electrons in the core."], "caution": "The crystal's structure or ground state is in some doubt; see the notes after the results.", "values": {"sites": {"Pr1": {"Vzz_1e21_V_per_m2": null}, "Pr2": {"Vzz_1e21_V_per_m2": null}, "Pr3": {"Vzz_1e21_V_per_m2": null}, "N": {"Vzz_1e21_V_per_m2": -1.36, "asymmetry": 0.19, "Vzz_axis": "at 26° to its shortest bond (to Pr)", "isotope": "14N", "quadrupole_coupling_size_MHz": 0.672, "highest_NQR_line_MHz": 0.536}, "Te1": {"Vzz_1e21_V_per_m2": -12.2, "asymmetry": 0.06}, "Te2": {"Vzz_1e21_V_per_m2": -5.37, "asymmetry": 0.69}}}, "structure": {"cell": {"a": 7.423, "b": 11.815, "c": 11.445}, "sites": [["Pr", "4c", 0.0918, 0.25, 0.1602], ["Pr", "4c", 0.2263, 0.25, 0.5304], ["Pr", "8d", 0.147, 0.0502, 0.8898], ["N", "8d", 0.0534, 0.622, 0.9669], ["Te", "4c", 0.4175, 0.25, 0.7732], ["Te", "8d", 0.0661, 0.5788, 0.6354]], "relaxed_in": "r²SCAN+rVV10", "starting_structure": "a calculated one from the Materials Project"}, "ground_state": {"method": "r²SCAN+rVV10", "program": "our DFT code", "energy_above_hull_meV_per_atom": 0, "magnetic_order_without_4f_moments": "none"}, "notes_on_the_results": {"notes": ["In 10²¹ V/m², Vzz comes out as +14.1 (asymmetry 0.52) at Pr1, −17.6 (asymmetry 0.43) at Pr2 and +18.4 (asymmetry 0.60) at Pr3. That isn't given as a value, since the 4f electrons are frozen as a round shell, which leaves out their own gradient.", "By Löwdin's projections, N's p orbital along the axis of Vzz holds 1.39 electrons, and the two across it 1.38 each on average. These counts move charge from anions to cations, so they compare only between sites with like neighbours, and to about 0.03 electron. In our tests an imbalance of under 0.2 electron followed the gradient poorly.", "The remaining notes are on the crystal's structure and ground state.", "Learned potentials relaxed some other structures of this formula and put them higher, and DFT didn't calculate them, so one may still be lower."]}, "run_times": {"this_property": ["Our DFT code, r²SCAN+rVV10 single point with electric field gradients (36 atoms, 54 k-points): 37 s on 16 vCPUs (AMD EPYC).", "Our DFT code, r²SCAN+rVV10 single point (36 atoms, 54 k-points): 51 s on 16 vCPUs (AMD EPYC).", "Together these used 23 vCPU-minutes."]}}